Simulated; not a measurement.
{"formula": "InS", "space_group": "R-3m", "property": "one free layer's structure and bands, and the energy to peel it off the crystal", "method": {"name": "r²SCAN+rVV10, with HSE06 for the gap that is marked so", "program": "dft", "known_error": "In our tests its exfoliation energies lay within the wide scatter of measurements for three crystals and 35% under the one measurement for a fourth, the gaps of 11 monolayers were on average a fifth narrower than tunnelling spectra give on a substrate (which itself narrows them), and the ionisation energies of three dichalcogenides were within 0.15 eV of the usual values on a substrate, so that with the narrow gaps their affinities came out 0.4 to 0.6 eV too large, while wide-gap BN's ionisation energy was 1.5 eV too small. Those tests were all without HSE06."}, "notes": ["Here k is in the reciprocal vectors of the layer's cell.", "The layer's values leave out spin–orbit coupling.", "The shortest contact between the crystal's layers is S–S.", "The layer was relaxed with about 14 Å of vacuum between its images, keeping its symmetry, and wasn't tested for distortions or unstable vibrations. Its cell is converged to about 0.3% by its stress, with any steps made between relaxations in fixed cells.", "The space group and the ground state are the bulk crystal's, as are the sizes of the errors in the later notes, though their warnings about the method hold for the layer too.", "The remaining notes are on the crystal's structure and ground state.", "The gap in r²SCAN+rVV10 is typically 20 to 30% too narrow, by our tests."], "caution": "Some of these results are doubtful; see the notes after them.", "values": {"exfoliation_energy_meV_per_Å2": 15.7, "exfoliation_energy_meV_per_atom": 51, "layer_band_gap_eV": 2.22, "layer_gap_is_direct": null, "layer_least_direct_gap_eV": 2.3, "layer_least_direct_gap_at": "Γ", "layer_band_gap_hse06_eV": 2.68, "layer_ionisation_energy_eV": 6.65, "layer_electron_affinity_eV": 4.43, "layer_magnetic_order": "none", "layer_thickness_between_outermost_nuclei_Å": 5.15, "layer_strain_when_freed_percent": -0.3, "layer_spacing_in_the_crystal_Å": 8.14, "shortest_contact_between_layers_Å": 3.75}, "structure": {"free_layer": {"layer_group_in_its_standard_setting": "p-3m1", "cell": {"a": 3.863, "b": 3.863, "gamma": 120.0}, "columns": ["element", "x", "y", "height_Å"], "atoms": [["In", 0.0, 0.0, -1.395], ["In", 0.0, 0.0, 1.395], ["S", 0.3333, 0.6667, -2.573], ["S", 0.6667, 0.3333, 2.573]], "relaxed_in": "r²SCAN+rVV10"}, "bulk_crystal": {"cell": {"a": 3.875, "c": 24.407}, "sites": [["In", "6c", 0, 0, 0.0572], ["S", "6c", 0, 0, 0.2284]], "relaxed_in": "r²SCAN+rVV10", "starting_structure": "a guess, made by putting other elements into another crystal's structure, and relaxing or resizing it with learned potentials"}}, "ground_state": {"method": "r²SCAN+rVV10", "program": "dft", "energy_above_hull_meV_per_atom": 18, "magnetic_order": "none"}, "notes_on_the_results": {"notes": ["The layer's gap comes out indirect, with its valence top at a point near k = (0.13, 0.07) and its conduction bottom at Γ, but by under 0.1 eV, too little for the method to settle.", "In HSE06, by the DFT code, at the same positions and without spin–orbit coupling, the layer's gap is 2.68 eV, direct or nearly so. The crystal's gap in HSE06 is 1.60 eV.", "The remaining notes are on the crystal's structure and ground state.", "The crystal lies 18 meV per atom above another structure of this formula, a measured one (COD 1540925) in space group Pnnm."]}, "run_times": {"this_property": ["r²SCAN+rVV10 single point, 6 runs (4 atoms): from 5 s to 6 s (both of those: 144 k-points) on 4 vCPUs (AMD EPYC), summing to 34 s.", "r²SCAN+rVV10 relaxation in a fixed cell, 3 runs (4 atoms, 36 k-points, cell with vacuum, 5 steps): 7 to 8 s each on 4 vCPUs (AMD EPYC), summing to 22 s.", "r²SCAN+rVV10 single point with band energies, 2 runs (4 atoms, 36 k-points, cell with vacuum): 8 s (bands at 31 k-points) and 11 s (bands at 56 k-points) on 4 vCPUs (AMD EPYC).", "HSE06 single point with band energies (4 atoms, 36 k-points, bands at 2 k-points, cell with vacuum): 9 s on 16 vCPUs (AMD EPYC).", "HSE06 single point (4 atoms, 196 k-points): 8 s on 16 vCPUs (AMD EPYC).", "Together these used 9.5 vCPU-minutes."]}}